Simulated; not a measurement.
{"formula": "TaTeO5", "space_group": "P1", "property": "surface energy and band edges", "of": {"face": "(0 0 1)", "terminations": ["O, with O at 0.92 Å and Ta at 1.17 Å beneath it as cut", "O, with Te at 0.33 Å beneath it as cut"]}, "method": {"name": "r²SCAN on a slab", "program": "dft"}, "notes": ["The cut breaks 7.7 Te–O (1.88 to 1.93 Å) and 3.9 Ta–O (2.11 Å) bonds per nm², for the two new faces together.", "The slab's two sides differ, so its energy and stress are their means, and any pair of numbers is in the order of the terminations.", "The slab is bare and stoichiometric. A learned potential (PET-OMat) chose its cut.", "The values leave out spin–orbit coupling.", "The remaining notes are on the crystal's structure and ground state.", "The gap in r²SCAN is typically 20 to 30% too narrow, by our tests."], "caution": "Some of these results are doubtful; see the notes after them.", "structure": {"cell": {"a": 4.83, "b": 5.51, "c": 7.335, "alpha": 69.7, "beta": 73.77, "gamma": 76.38}, "sites": [["Ta", "1a", 0, 0, 0], ["Ta", "1a", 0.0314, 1.002, 0.5026], ["Te", "1a", 0.4866, 0.5218, 0.7205], ["Te", "1a", 0.5301, 0.506, 0.2197], ["O", "1a", 0.1669, 0.6626, 0.1496], ["O", "1a", 0.1944, 0.8272, 0.7694], ["O", "1a", 0.206, 0.2958, 0.8259], ["O", "1a", 0.3372, 0.2081, 0.3904], ["O", "1a", 0.3469, 0.6736, 0.4727], ["O", "1a", 0.6279, 0.3913, 0.9635], ["O", "1a", 0.6537, 0.8955, 0.0303], ["O", "1a", 0.7609, 0.7517, 0.6135], ["O", "1a", 0.7664, 0.2618, 0.6134], ["O", "1a", 0.9585, 0.0853, 0.2426]], "relaxed_in": "r²SCAN", "starting_structure": "a calculated one from the Alexandria database", "slab": {"atoms": 42, "thickness_A": 20.1, "surface_cell": {"a": 4.83, "b": 5.51, "gamma": 76.4}}}, "values": {"mean_surface_energy_J_per_m2": null, "ionisation_energy_eV": null, "electron_affinity_eV": null}, "ground_state": {"method": "r²SCAN", "program": "dft", "energy_above_hull_meV_per_atom": 64, "magnetic_order": "none"}, "notes_on_the_results": {"notes": ["As cut, the slab has an electric field inside, from a polar cut or from charge that passes between its sides, and it wasn't relaxed. Another termination of this face needn't have one. Such a field tilts a slab's levels, and makes its energy depend on its thickness. So its figures are unreliable, and none is given as a value."], "on_the_method": {"known_error": "None applies, since it gives no value."}}, "run_times": {"this_property": ["The learned potential PET-OMat, first guess at the structure, which DFT may not use (14 atoms): 18 s on 4 vCPUs (AMD EPYC).", "The learned potential PET-OMat, screening and relaxations of candidate slabs, 6 runs (at most 128 atoms): from 2.5 min (1 face) to 11 min (14 faces) on 16 vCPUs, summing to 30 min.", "r²SCAN single point, 29 runs: from 9 s (14 atoms, 220 k-points) to 7.8 min (70 atoms, 96 k-points, cell with vacuum) on 16 vCPUs, summing to 74 min.", "r²SCAN single point, 5 runs (14 atoms): from 20 s (81 k-points) to 28 s (80 k-points) on 4 vCPUs (Intel Xeon), summing to 2.0 min.", "r²SCAN relaxation in a fixed cell, 5 runs (cell with vacuum): from 31 s (56 atoms, 6 k-points, 9 steps) to 11 min (84 atoms, 25 k-points, 13 steps) on 16 vCPUs, summing to 21 min.", "r²SCAN single point with band energies, 2 runs (84 atoms, bands at 20 k-points, cell with vacuum): 1.8 min (20 k-points) and 7.9 min (56 k-points) on 16 vCPUs.", "r²SCAN single point with band energies (14 atoms, 60 k-points, bands at 1 k-point): 23 s on 4 vCPUs (Intel Xeon).", "HSE06 single point with band energies (14 atoms, 60 k-points, bands at 5 k-points): 47 s on 16 vCPUs (Intel Xeon).", "HSE06 single point (56 atoms, 6 k-points, cell with vacuum): 66 s on 16 vCPUs (AMD EPYC).", "Together these used 37 vCPU-hours.", "These runs were for 7 cuts of its faces together."]}}